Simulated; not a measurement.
{"formula": "Tl5LaCl8", "space_group": "I-4", "property": "Bader charges", "method": {"name": "r²SCAN+rVV10, with Bader's analysis of the density", "program": "our DFT code", "known_error": "In our tests on over 100 crystals, our DFT code's and VASP's mean charges of an element differed by 0.01 e in the median, and by about 0.3 e at most, in perchlorates, where our DFT code's match a calculation with all the electrons."}, "notes": ["A Bader charge is not an oxidation state: in a salt it's usually smaller, and in an alloy it also counts how the atoms share the space.", "Our own script averages the atoms' charges, and gives any maximum of the density on a bond between two like atoms of a non-metal or metalloid to those atoms.", "The values leave out spin–orbit coupling.", "The remaining notes are on the crystal's structure and ground state.", "Without spin–orbit coupling, the gap in r²SCAN+rVV10 of a halide of Tl or Pb is typically about 10% too narrow.", "With spin–orbit coupling a gap in r²SCAN+rVV10 is usually too narrow, so it needn't be nearer the real one than the gap without."], "structure": {"cell": {"a": 9.177, "c": 9.438}, "sites": [["Tl", "2a", 0, 0, 0], ["Tl", "8g", 0.1131, 0.258, 0.6406], ["La", "2c", 0, 0.5, 0.25], ["Cl", "8g", 0.0686, 0.3313, 0.9911], ["Cl", "8g", 0.0743, 0.2019, 0.3216]], "relaxed_in": "r²SCAN+rVV10", "starting_structure": "a calculated one from the Alexandria database"}, "values": {"mean_charges_e": {"Tl": 0.74, "La": 2.12, "Cl": -0.73}, "mean_basin_volumes_Å3": {"Tl": 29.7, "La": 20.0, "Cl": 28.6}}, "ground_state": {"method": "r²SCAN+rVV10", "program": "our DFT code", "energy_above_hull_meV_per_atom": 9, "magnetic_order": "none"}, "run_times": {"this_property": ["Our DFT code, r²SCAN+rVV10 single point with Bader charges (14 atoms, 96 k-points): 27 s on 4 vCPUs (Intel Xeon)."]}}